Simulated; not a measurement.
{"formula": "Ti2O", "space_group": "P-3m1", "property": "vacancy", "of": {"defect": "Ti vacancy", "charge": 0}, "method": {"name": "r²SCAN supercell, relaxed in a fixed cell", "program": "dft", "known_error": "In 25 pure metals the vacancy's energy was 0.3 eV from the measured one on average and up to 1.1 eV off; no alloy or metallic compound was checked, and of magnetic compounds only two oxides, whose O vacancies were 0.3 and 0.9 eV too high."}, "notes": ["It is in a supercell of 72 atoms that repeats every 9.6 Å.", "In the compound the chemical potential of Ti is at most its element's, and wherever it is lower, the vacancy costs less by as much.", "The remaining notes are on the crystal's structure and ground state.", "A real form can lie above another if it is made at high pressure or temperature. DFT can also misrank two forms, as r²SCAN puts rutile above anatase, and hcp Co above bcc."], "caution": "The crystal's structure or ground state is in some doubt; see the notes after the results.", "values": {"formation_energy_with_its_atom_put_in_its_element_eV": 2.86, "the_same_with_no_atom_moved_eV": 3.32, "element_as": "ω-Ti (space group P6/mmm, lower in r²SCAN than its usual form)", "change_of_net_moment_muB": 0.0}, "structure": {"cell": {"a": 2.952, "c": 4.813}, "sites": [["Ti", "2d", "1/3", "2/3", 0.2688], ["O", "1a", 0, 0, 0]], "relaxed_in": "r²SCAN", "starting_structure": "a calculated one from the Materials Project"}, "ground_state": {"method": "r²SCAN", "program": "dft", "energy_above_hull_meV_per_atom": 6, "magnetic_order": "none"}, "notes_on_the_results": {"notes": ["Relaxing moves the nearest atoms: 3 O by 0.10 Å outwards on average.", "A learned potential (PET-OMat) gave DFT its first guess, and found no other low minimum by pushing the atoms around this vacancy.", "The remaining notes are on the crystal's structure and ground state.", "The crystal lies 6 meV per atom above another structure of this formula, one built by analogy with a form of Ti₆O₂N, in space group Pnnm."]}, "run_times": {"this_property": ["The learned potential PET-OMat, relaxations of a supercell with a vacancy (71 atoms, 1 defect position): 25 s on 16 vCPUs (Intel Xeon).", "r²SCAN relaxation in a fixed cell, 2 runs (3×3×3 k-mesh): 4.3 min (72 atoms, 4 steps) and 7.7 min (71 atoms, 5 steps) on 16 vCPUs.", "r²SCAN single point, 4 runs (71 atoms): from 44 s (3×3×3 k-mesh) to 4.7 min (3×3×3 k-mesh, spin-polarised) on 16 vCPUs (AMD EPYC), summing to 13 min.", "r²SCAN single point, 2 runs (3 atoms): 3 s (648 k-points) and 10 s (4,608 k-points) on 4 vCPUs (AMD EPYC).", "Together these used 6.8 vCPU-hours.", "Its runs, timed or not, include those on the perfect crystal, but not any shared ones behind its element's energy."]}}